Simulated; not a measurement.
{"formula": "NiRh6Ir", "space_group": "C2/m", "property": "Mössbauer parameters", "of": {"nucleus": "193Ir"}, "method": {"name": "r²SCAN", "program": "dft", "known_error": "These runs use the DFT code's usual PAW data, as the ground state did."}, "notes": ["The hyperfine field rests on the calculated magnetic order, leaves out its orbital and dipolar parts, which can be as large, and isn't given as a value. It has hardly been tested at this nucleus, and may be several times off.", "Spin–orbit coupling is left out, which can move the gradients at and beside Ir. In our tests it moved some heavy elements' by next to nothing, and Bi's in Bi₂Se₃ by over half.", "The gradients are those of the magnetic state, whose order, uneven filling of the orbitals or slight distortion can give a site a gradient or an asymmetry that the structure's symmetry forbids.", "Where the asymmetry is near 1, the signs and Vzz's axis say little.", "The remaining notes are on the crystal's structure and ground state.", "r²SCAN can give a metal moments that are too large, or that the real one lacks, and can choose the wrong order."], "caution": "The crystal's structure or ground state is in some doubt; see the notes after the results.", "structure": {"cell": {"a": 8.442, "b": 3.777, "c": 7.559, "beta": 116.67}, "sites": [["Ni", "2a", 0, 0, 0], ["Rh", "4i", 0.2467, 0, 0.3712], ["Rh", "4i", 0.2528, 0, 0.8787], ["Rh", "4i", 0.4988, 0, 0.2495], ["Ir", "2c", 0, 0, 0.5]], "relaxed_in": "r²SCAN", "starting_structure": "a calculated one from the Alexandria database"}, "values": {"sites": {"Ir": {"isomer_shift_mm_per_s": 0.8, "quadrupole_splitting_mm_per_s": -0.33, "Vzz_1e21_V_per_m2": -1.91, "asymmetry": 0.93, "Vzz_axis": "towards a neighbouring Rh", "contact_hyperfine_field_T": null}}}, "ground_state": {"method": "r²SCAN", "program": "dft", "energy_above_hull_meV_per_atom": 20, "magnetic_order": "antiferromagnetic", "kind_of_order_is_decided_in_this_method": false}, "notes_on_the_results": {"notes": ["The parameters are for atoms at rest. Velocities are for the γ ray of 73 keV. The splitting has the sign of eQVzz, for the ground level's tabulated quadrupole moment Q of +751 mb (Stone, IAEA, INDC(NDS)-0833, 2021).", "At Ir, a coarser mesh of k-points changes the quadrupole splitting by 0.02 mm/s.", "At Ir the calculation gives a contact hyperfine field of zero.", "By Löwdin's projections in the DFT code, Ir's d orbitals hold 7.81 electrons, and dxy + dx²−y² − (dxz + dyz)/2 − dz² is −0.05, with z along the axis of Vzz. These counts move charge from anions to cations, so they compare only between sites with like neighbours, and to about 0.03 electron. A positive imbalance makes Vzz more positive, but uneven p orbitals, which aren't counted, often outweigh it.", "The isomer shift is against Ir metal, from the density at the nucleus by a straight line that is fitted to the measured shifts of 7 sites. So few sites make the known error itself unsure, and five of them are complex ions, which we calculated in salts of our own choice.", "The remaining notes are on the crystal's structure and ground state.", "The magnetic order is undecided, since the lowest states are too close to rank with confidence."]}, "run_times": {"this_property": ["r²SCAN single point with electric field gradients (16 atoms, 960 k-points, spin-polarised): 6.7 min on 16 vCPUs (Intel Xeon).", "r²SCAN single point with electric field gradients on a coarser k-mesh as a check (16 atoms, 432 k-points, spin-polarised): 98 s on 16 vCPUs (Intel Xeon).", "r²SCAN single point (16 atoms, 507 k-points, spin-polarised): 91 s on 16 vCPUs (AMD EPYC).", "Together these used 2.6 vCPU-hours."]}}